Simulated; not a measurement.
{"formula": "CuIn2PSe2", "space_group": "I-4m2", "property": "vacancy", "of": {"defect": "Cu vacancy", "charge": 0}, "method": {"name": "r²SCAN+rVV10 supercell, relaxed in a fixed cell", "program": "dft", "known_error": "In 25 pure metals the vacancy's energy was 0.3 eV from the measured one on average and up to 1.1 eV off, and five vacancies other than O's in compounds with a gap were 0.2 to 1.1 eV too low; no alloy or metallic compound was checked, and of magnetic compounds only two oxides, whose O vacancies were 0.3 and 0.9 eV too high."}, "notes": ["It is in a supercell of 60 atoms that repeats every 10.9 Å.", "In the compound the chemical potential of Cu is at most its element's, and wherever it is lower, the vacancy costs less by as much.", "This functional tends to spread holes that may really be localised, with a distortion and a deep level, and no starting structure was made to localise a single one.", "Only the neutral defect was calculated, though in a crystal with a gap a charged one may cost less.", "The remaining notes are on the crystal's structure and ground state.", "r²SCAN+rVV10 puts Cu's and Ag's filled d levels too high, so such a compound's gap is typically 0.6 to 1.1 eV too narrow, and can close."], "caution": "Some of these results are doubtful; see the notes after them.", "structure": {"cell": {"a": 4.131, "c": 17.335}, "sites": [["Cu", "2a", 0, 0, 0], ["In", "4e", 0, 0, 0.3352], ["P", "2c", 0, 0.5, 0.25], ["Se", "4f", 0, 0.5, 0.5722]], "relaxed_in": "r²SCAN+rVV10", "starting_structure": "a calculated one, made by putting other elements into a structure from the Materials Project or the Crystallography Open Database and relaxing it with the learned potential PET-OMat"}, "values": {"formation_energy_with_its_atom_put_in_its_element_eV": 0.33, "the_same_with_no_atom_moved_eV": 0.52, "element_as": "fcc Cu (space group Fm-3m)", "change_of_net_moment_muB": null}, "ground_state": {"method": "r²SCAN+rVV10", "program": "dft", "energy_above_hull_meV_per_atom": 12, "magnetic_order": "none"}, "notes_on_the_results": {"notes": ["Relaxing moves the nearest atoms: 4 Se by 0.09 Å inwards.", "It has no moment in this cell, where both spins share an odd number of electrons equally, though a lone vacancy would have at least one unpaired. The crystal's gap in r²SCAN+rVV10 is 0.12 eV, and the vacancy leaves 1.0 holes in the valence band or near it. Electrons or holes crowd the band of so small a cell, and an estimate of that, 0.18 eV, has been taken off the energy. Even so, the vacancy's energy can lie 0.5 eV from a lone one's.", "A learned potential (PET-OMat) gave DFT its first guess, and found no other low minimum by pushing the atoms around this vacancy."]}, "run_times": {"this_property": ["The learned potential PET-OMat, relaxations of a supercell with a vacancy (59 atoms, 1 defect position): 32 s on 16 vCPUs (AMD EPYC).", "r²SCAN+rVV10 relaxation in a fixed cell (59 atoms, 8 k-points, 4 steps): 34 s on 16 vCPUs (AMD EPYC).", "r²SCAN+rVV10 relaxation in a fixed cell (60 atoms, 8 k-points, 4 steps): 6 s on one H100 GPU.", "r²SCAN+rVV10 single point (59 atoms, 8 k-points, spin-polarised): 5 s on one H100 GPU.", "r²SCAN+rVV10 single point, 4 runs: from 10 s (6 atoms, 80 k-points) to 3.7 min (59 atoms, 8 k-points, spin-polarised) on 4 vCPUs (Intel Xeon), summing to 7.5 min.", "r²SCAN+rVV10 single point (59 atoms, 30 k-points): 71 s on 16 vCPUs (AMD EPYC).", "Together these used 66 vCPU-minutes and 11 s of an H100.", "Its runs, timed or not, include those on the perfect crystal, but not any shared ones behind its element's energy."]}}